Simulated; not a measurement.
{"formula": "Cs2Hg(NO3)2", "space_group": "C2/m", "property": "effective masses", "method": {"name": "r²SCAN without spin–orbit coupling or phonons, as the bare bands' conductivity masses, averaged over each edge's carriers at 300 K", "program": "The DFT code and BoltzTraP2 26.3.1", "known_error": "We have no test on bands as narrow as its holes', whose masses depend strongly on the functional, and whose real carriers often hop as small polarons, while in our tests the electrons' masses of 12 semiconductors were 8% off HSE06's."}, "notes": ["A carrier's mass is the harmonic mean over directions.", "The distance to the next band is the least at one k-point, among the states within 0.1 eV of the edge.", "Values are capped at 50 mₑ. A heavier mass is only rough, and the interpolation's noise can make it far too light.", "Coordinates of k are in the reciprocal axes of the conventional cell.", "The remaining notes are on the crystal's structure and ground state.", "The gap in r²SCAN is typically 20 to 30% too narrow, by our tests."], "values": {"electron_mass_mₑ": 1.8, "electron_masses_by_direction_mₑ": {"along b": 1.3, "at 6° from c": 2.0, "at 6° from the normal to the bc plane": 2.5}, "electron_density_of_states_mass_mₑ": 1.7, "effective_density_of_conduction_states_at_300_K_per_cm3": 5.6e+19, "conduction_bottom_at": "zone-boundary point k = (1, 0, −0.5)", "distance_to_the_next_conduction_band_eV": 0.47, "hole_mass_mₑ": 3.3, "hole_masses_by_direction_mₑ": {"along b": 1.4, "along c": 6.9, "normal to the bc plane": "over 50"}, "hole_density_of_states_mass_mₑ": 7.5, "effective_density_of_valence_states_at_300_K_per_cm3": 5.2e+20, "valence_top_at": "zone-boundary point k = (0.5, 0.5, −0.5)", "distance_to_the_next_valence_band_eV": 0.22}, "structure": {"cell": {"a": 11.435, "b": 5.708, "c": 8.227, "beta": 119.95}, "sites": [["Cs", "4i", 0.2069, 0, 0.7217], ["Hg", "2a", 0, 0, 0], ["N", "4i", 0.4929, 0, 0.2986], ["O", "4i", 0.3693, 0, 0.1779], ["O", "8j", 0.0547, 0.3097, 0.3578]], "relaxed_in": "r²SCAN", "starting_structure": "a calculated one from the Alexandria database"}, "ground_state": {"method": "r²SCAN", "program": "dft", "energy_above_hull_meV_per_atom": 49, "magnetic_order": "none"}, "notes_on_the_results": {"notes": ["Holes, whose edge lies at the zone-boundary point k = (0.5, 0.5, −0.5): 1.36 mₑ along b, 6.89 along c and 59 normal to the bc plane, with a harmonic mean of 3.33. Their density-of-states mass, with all bands and valleys, is 7.50 mₑ. At the edge's own wavevector, the next band lies 0.41 eV lower. Among the states within 0.1 eV of the edge, that vertical distance falls to about 0.22 eV."]}, "run_times": {"this_property": ["r²SCAN single point with band energies, 2 runs (11 atoms, 45 k-points): 16 s (bands at 1 k-point) and 32 s (bands at 69 k-points) on 4 vCPUs (Intel Xeon).", "r²SCAN single point with band energies, 4 runs (11 atoms, 45 k-points): from 11 s to 23 s (both of those: bands at 320 k-points) on 16 vCPUs (Intel Xeon), summing to 62 s.", "BoltzTraP2, band interpolation and Boltzmann transport (11 atoms, 5 bands, 578 irreducible k-points): 4 s on 4 vCPUs (AMD EPYC).", "Together these used 20 vCPU-minutes."]}}